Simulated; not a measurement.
{"material": "amorphous Sn₅₉Mg₂₁Si₂₀ oxide", "family": "amorphous oxide semiconductors", "design": {"base": "Sn", "second": "Mg", "second_percent": 21, "third": "Si", "third_percent": 20, "fourth": null, "fourth_percent": 0}, "nominal_atomic_percent": {"Mg": 7.53, "O": 64.16, "Si": 7.17, "Sn": 21.15}, "method": "One cell of this glass, which learned potentials quenched from the melt and DFT then relaxed. One cell's values scatter about the glass's. Springs kept the hot anions from pairing. So fast a quench leaves more disorder than a real glass has, and the composition may really crystallise or unmix. VASP then calculated the cells in r²SCAN+rVV10 at one k-point, without spin. A cell counts as relaxed if no force is over 0.15 eV/Å. A learned potential proposes how the ions follow a strain or a field, and directions in which it slides are pinned. That can leave one cell's modulus a fifth too high. The moduli are Voigt's averages, an upper bound. Neighbours are counted within 1.32 times the cation's usual distance to its three nearest anions, and their means are over the cations. The mean bond length averages each kind of bond's median. The formation energy is from the elements' crystals and molecules, whose runs had their own cutoff and k-meshes, with no correction. The electrons' responses are plain r²SCAN's. The spectrum is of independent electrons on a finer mesh, with the empty bands raised by HSE06's shift. Tauc's line is fitted where α is 30,000 to 200,000 per cm, and no gap is given where it ends well below the cells' lowest transitions. The index is at 633 nm, from ε∞ in a finite field, with that spectrum's dispersion.", "check_against_measurements": {"summary": "Against measurements on dense films and bulk glasses of oxides and oxynitrides, this method's mean error, and its root-mean-square error in a change, were: density 1% low and 5% (45 cases); Young's modulus 18% low and 21% (29 cases); index 1% high and 3% (34 cases); dielectric constant κ 3% low and 37% (76 cases); Tauc gap 13% low and 23% (31 cases, and 1 with no value). Over amorphous materials of all sorts, they were 1% high and 2% for 50 bond lengths, and 1% high and 13% for 53 coordination numbers. No formation energy or thermal conductivity was compared.", "properties": {"density": {"bar": "met", "least_change_taken_as_resolved": "12%"}, "Young's modulus": {"bar": "missed, with an error in a change of 21% (23% among films), against a bar of 11% and 64% for predicting no change", "least_change_taken_as_resolved": "26%"}, "refractive index": {"bar": "missed, with an error in a change of 4.1% among films, against a bar of 3.5% and 19% for predicting no change", "least_change_taken_as_resolved": "7%"}, "dielectric constant κ": {"bar": "missed, with an error in a change of 37% (45% among films), against a bar of 15% and 90% for predicting no change", "least_change_taken_as_resolved": "57%"}, "mean bond length": {"bar": "missed, with an error in a change of 2.7% among films, against a bar of 2% and 22% for predicting no change", "least_change_taken_as_resolved": "4%"}, "mean coordination number": {"bar": "missed, with an error in a change of 13% (15% among films), against a bar of 10% and 69% for predicting no change", "least_change_taken_as_resolved": "17%"}}}, "atoms_in_the_cell": {"Mg": 7, "O": 63, "Si": 7, "Sn": 21}, "density_g_per_cm3": 5.124, "youngs_modulus_gpa": 93.168, "mean_coordination": 5.114, "mean_bond_length_angstrom": 1.983, "formation_energy_ev_per_atom": -2.159, "bulk_modulus_gpa": 89.399, "shear_modulus_gpa": 35.123, "failures": [], "structure_from_the_learned_potential": {"cubic_cell_side_angstrom": 10.802, "positions_angstrom": {"Mg": [[1.39, 7.623, 6.705], [10.319, 3.985, 1.32], [0.218, 7.8, 9.581], [6.205, 6.379, 8.313], [8.118, 5.968, 3.072], [8.482, 1.951, 10.163], [6.077, 8.961, 3.056]], "O": [[7.037, 4.609, 8.97], [10.646, 10.582, 7.568], [8.587, 2.243, 4.664], [6.339, 9.002, 1.07], [6.082, 2.56, 5.379], [0.121, 6.635, 5.333], [0.338, 3.518, 6.115], [8.717, 7.506, 1.764], [1.493, 3.278, 3.419], [6.183, 6.808, 3.14], [8.948, 3.855, 10.75], [4.868, 6.839, 6.837], [6.42, 0.184, 6.652], [0.67, 8.077, 2.923], [10.284, 10.411, 2.349], [2.558, 10.282, 3.306], [2.983, 3.457, 5.948], [1.807, 1.203, 6.546], [2.623, 5.798, 3.657], [10.451, 7.086, 7.721], [8.416, 9.105, 7.434], [6.516, 2.582, 0.034], [5.451, 8.656, 4.899], [5.701, 10.799, 9.881], [9.482, 4.39, 8.26], [4.771, 4.99, 5.086], [10.682, 1.508, 9.981], [9.923, 4.86, 3.337], [1.358, 3.776, 0.344], [4.211, 0.783, 5.592], [7.457, 6.556, 6.631], [3.96, 8.015, 2.441], [2.183, 9.197, 5.838], [7.801, 10.073, 3.355], [8.207, 0.447, 8.74], [8.41, 7.461, 4.357], [4.728, 4.328, 2.298], [8.573, 0.55, 0.672], [4.495, 9.484, 7.847], [0.389, 1.107, 4.331], [1.158, 9.138, 0.27], [3.888, 2.721, 10.683], [4.504, 4.957, 8.699], [10.108, 9.249, 5.175], [0.549, 5.79, 1.449], [3.78, 2.151, 3.101], [0.963, 5.927, 9.714], [1.622, 0.955, 1.036], [1.658, 3.335, 8.263], [6.129, 6.152, 0.427], [5.189, 0.364, 1.685], [2.036, 5.842, 7.017], [6.603, 8.126, 9.23], [3.071, 6.041, 0.541], [8.785, 6.416, 9.921], [9.759, 9.373, 9.743], [6.87, 2.32, 2.84], [7.328, 4.631, 4.257], [1.802, 8.351, 8.506], [9.927, 2.377, 2.37], [2.67, 0.732, 9.062], [3.821, 9.41, 0.218], [5.104, 2.277, 7.748]], "Si": [[5.313, 10.123, 0.469], [9.334, 10.145, 8.335], [8.559, 4.841, 9.536], [5.46, 1.467, 6.395], [1.69, 2.75, 6.71], [1.633, 5.397, 0.298], [7.181, 3.056, 4.329]], "Sn": [[3.83, 5.12, 6.875], [7.492, 7.571, 0.166], [0.68, 10.568, 5.794], [2.973, 9.658, 9.219], [0.701, 6.158, 3.482], [6.064, 6.624, 5.163], [10.559, 10.712, 0.37], [8.513, 0.968, 2.598], [1.867, 2.146, 10.119], [3.427, 3.997, 3.89], [9.463, 8.814, 3.234], [0.427, 5.122, 7.906], [10.386, 3.067, 4.26], [2.297, 8.924, 1.904], [9.185, 7.548, 6.214], [5.165, 2.378, 1.552], [4.674, 6.277, 1.751], [1.919, 1.302, 2.952], [4.11, 9.657, 5.883], [6.556, 9.933, 8.313], [5.4, 3.332, 9.386]]}}, "structure_relaxed_by_dft": {"cubic_cell_side_angstrom": 10.782, "positions_angstrom": {"Mg": [[1.384, 7.609, 6.696], [10.306, 3.984, 1.316], [0.218, 7.778, 9.576], [6.187, 6.373, 8.301], [8.11, 5.961, 3.048], [8.472, 1.945, 10.133], [6.078, 8.951, 3.05]], "O": [[7.019, 4.593, 8.945], [10.655, 10.496, 7.581], [8.565, 2.255, 4.67], [6.329, 8.987, 1.065], [6.049, 2.577, 5.365], [0.1, 6.61, 5.332], [0.342, 3.513, 6.109], [8.713, 7.518, 1.755], [1.484, 3.278, 3.407], [6.179, 6.799, 3.117], [8.939, 3.845, 10.727], [4.862, 6.834, 6.818], [6.424, 0.197, 6.621], [0.666, 8.072, 2.929], [10.262, 10.407, 2.355], [2.559, 10.26, 3.31], [2.988, 3.439, 5.944], [1.799, 1.189, 6.546], [2.611, 5.788, 3.687], [10.432, 7.076, 7.717], [8.388, 9.088, 7.406], [6.512, 2.584, 0.04], [5.458, 8.627, 4.885], [5.694, 0.011, 9.856], [9.463, 4.375, 8.234], [4.767, 4.977, 5.07], [10.662, 1.497, 9.956], [9.898, 4.855, 3.329], [1.356, 3.766, 0.358], [4.198, 0.775, 5.565], [7.445, 6.527, 6.627], [3.948, 7.991, 2.449], [2.174, 9.171, 5.824], [7.782, 10.064, 3.358], [8.203, 0.45, 8.716], [8.38, 7.449, 4.348], [4.714, 4.326, 2.289], [8.544, 0.539, 0.667], [4.492, 9.466, 7.813], [0.382, 1.106, 4.333], [1.139, 9.106, 0.276], [3.879, 2.718, 10.668], [4.484, 4.942, 8.687], [10.084, 9.229, 5.174], [0.558, 5.793, 1.45], [3.772, 2.143, 3.104], [0.962, 5.903, 9.691], [1.612, 0.951, 1.04], [1.657, 3.328, 8.26], [6.136, 6.152, 0.406], [5.185, 0.372, 1.686], [2.031, 5.828, 6.987], [6.599, 8.125, 9.202], [3.077, 6.032, 0.535], [8.774, 6.405, 9.896], [9.704, 9.33, 9.748], [6.856, 2.337, 2.838], [7.311, 4.652, 4.261], [1.806, 8.32, 8.498], [9.899, 2.38, 2.366], [2.669, 0.73, 9.046], [3.811, 9.398, 0.217], [5.09, 2.258, 7.739]], "Si": [[5.304, 10.112, 0.464], [9.313, 10.105, 8.326], [8.541, 4.83, 9.512], [5.443, 1.468, 6.372], [1.693, 2.739, 6.708], [1.636, 5.387, 0.297], [7.162, 3.07, 4.33]], "Sn": [[3.827, 5.118, 6.858], [7.499, 7.583, 0.149], [0.675, 10.544, 5.789], [2.98, 9.637, 9.188], [0.697, 6.152, 3.481], [6.075, 6.591, 5.141], [10.534, 10.684, 0.373], [8.483, 0.977, 2.59], [1.861, 2.141, 10.104], [3.417, 3.987, 3.889], [9.443, 8.808, 3.237], [0.426, 5.109, 7.886], [10.365, 3.066, 4.257], [2.292, 8.902, 1.903], [9.161, 7.528, 6.209], [5.153, 2.383, 1.551], [4.684, 6.271, 1.732], [1.913, 1.299, 2.953], [4.102, 9.628, 5.846], [6.544, 9.929, 8.284], [5.39, 3.32, 9.369]]}}, "run_times": ["melt and quench on the learned potential PET-MAD-S 1.6 (with VASP's single points, to correct its pressure), 6 runs (98 to 100 atoms): 1,893 to 3,497 s each on 16 vCPUs (AMD EPYC, Intel Xeon).", "r²SCAN+rVV10 relaxation in VASP, 6 runs (98 to 100 atoms): 267 to 1,116 s each on 16 vCPUs (AMD EPYC, Intel Xeon).", "r²SCAN response to a field in VASP, 4 runs (98 to 100 atoms): 1,711 to 2,300 s each on 16 vCPUs (AMD EPYC, Intel Xeon).", "r²SCAN+rVV10 force constants in VASP, 4 runs (98 to 100 atoms): 704 to 1,062 s each on 16 vCPUs (AMD EPYC).", "r²SCAN+rVV10 elastic constants in VASP, 6 runs (98 to 100 atoms): 780 to 2,091 s each on 16 vCPUs (AMD EPYC, Intel Xeon).", "HSE06 levels in VASP, 4 runs (98 to 100 atoms): 190 to 316 s each on 16 vCPUs (AMD EPYC).", "r²SCAN optical spectrum in VASP, 4 runs (98 to 100 atoms): 877 to 1,789 s each on 16 vCPUs (AMD EPYC, Intel Xeon)."]}